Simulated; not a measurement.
{"formula": "Au7In2Bi", "space_group": "Cmmm", "property": "plasma frequency and Fermi velocity", "method": {"name": "r²SCAN", "program": "The DFT code and BoltzTraP2 26.3.1", "known_error": "In our tests on 28 metals, its plasma frequencies missed the measured ones by 13% in the median and were mostly too high, most of all in the magnets Fe and FeSn, at 1.7 and 2.6 times the measured."}, "notes": ["BoltzTraP2 interpolated the bands from 7956 irreducible k-points. The sums over the Fermi surface are at 300 K, without spin–orbit coupling. The plasma frequency is Drude's, unscreened. All electrons are taken to have one mean free path λ, which isn't calculated. Correlations that make electrons heavier are left out."], "values": {"plasma_frequency_eV": 5.11, "rms_fermi_velocity_1e5_m_per_s": 8.14, "resistivity_times_mean_free_path_1e-16_ohm_m2": 16.4, "lowest_plasma_frequency_eV": 4.77, "highest_plasma_frequency_eV": 5.34, "resistivity_times_mean_free_path_along_best_axis_1e-16_ohm_m2": 15.3, "resistivity_times_mean_free_path_along_worst_axis_1e-16_ohm_m2": 18.4}, "structure": {"cell": {"a": 6.857, "b": 16.434, "c": 3.959}, "sites": [["Au", "2a", 0, 0, 0], ["Au", "4j", 0, 0.1247, 0.5], ["Au", "8p", 0.2034, 0.3855, 0], ["In", "4i", 0, 0.2415, 0], ["Bi", "2c", 0.5, 0, 0.5]], "relaxed_in": "r²SCAN", "starting_structure": "a calculated one from the Alexandria database"}, "ground_state": {"method": "r²SCAN", "program": "dft", "energy_above_hull_meV_per_atom": 77, "magnetic_order": "none"}, "notes_on_the_results": {"notes": ["The plasma frequency is 5.34 eV along c, 5.19 along a and 4.77 along b, with a root mean square of 5.11. On their own k-mesh, these sums have 0.34 states per eV and atom at the Fermi level.", "The resistivity times λ is 15.3 × 10⁻¹⁶ Ω m² along a, 15.7 along c and 18.4 along b, with a harmonic mean of 16.4."]}, "run_times": {"this_property": ["r²SCAN single point with band energies, 21 runs (10 atoms, 200 k-points): from 6 s (bands at 65 k-points) to 43 s (bands at 994 k-points) on 16 vCPUs (AMD EPYC), summing to 9.1 min.", "BoltzTraP2, band interpolation and Boltzmann transport, 5 runs (10 atoms, 6 bands): from 7 s (65 irreducible k-points) to 57 s (2,892 irreducible k-points) on 4 vCPUs, summing to 1.8 min.", "BoltzTraP2, band interpolation and Boltzmann transport (10 atoms, 6 bands, 7,956 irreducible k-points): 3.3 min on 32 vCPUs (Intel Xeon).", "Together these used 4.3 vCPU-hours."]}}